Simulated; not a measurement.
{"formula": "Ag4SiO4", "space_group": "P4_2/n", "property": "point defect", "of": {"defect": "Sr on Ag's site"}, "method": {"name": "HSE06 supercell at one k-point, with the atoms held where r²SCAN left them after a search in PBEsol, and corrected for its size", "program": "VASP 6.6.1, with our DFT code for the band gap and the permittivities, and pydefect 0.10.1 for the correction", "known_error": "Twenty donors' levels were 0.13 eV from measured ones on average, but the eight deeper than 0.1 eV were 0.3 off and the worst 1.2."}, "notes": ["Charges from +1 to −1 were calculated, in a supercell of 72 atoms whose images lie 10.5 Å apart. There, at one mean-value k-point, away from Γ, VASP relaxed twelve defect structures with PBEsol, and then, with r²SCAN, the best at each charge that the defect held. A relaxation stops, often at its first step in the second functional, once it is predicted to gain under 4 meV more in the first or 8 meV in the second, and that gain is counted. One that runs out of steps may have up to 50 meV left. The size correction (after Kumagai and Oba) uses a static permittivity of 8.6 to 9.1 by axis.", "This Sr has its usual valence at a charge of +1, so at −1 the last electrons may be trapped on the host's atoms beside it. Only the nearest neighbours are listed, so longer bonds may be left out.", "The remaining notes are on the crystal's structure and ground state.", "r²SCAN puts Cu's and Ag's filled d levels too high, so such a compound's gap is typically 0.8 to 1.5 eV too narrow, and can close."], "structure": {"origin_choice": 2, "cell": {"a": 7.415, "c": 4.758}, "sites": [["Ag", "8g", 0.0733, 0.6389, 0.208], ["Si", "2a", 0.25, 0.25, 0.25], ["O", "8g", 0.0794, 0.1871, 0.0549]], "relaxed_in": "r²SCAN", "starting_structure": "a measured one from the Crystallography Open Database"}, "values": {"host_band_gap_eV": 1.85, "stable_charges": [1, -1], "further_charges_may_be_stable": true, "transition_levels": [{"charges": "+1/-1", "above_valence_band_eV": 1.69, "below_conduction_band_eV": 0.16}]}, "ground_state": {"method": "r²SCAN", "program": "our DFT code", "energy_above_hull_meV_per_atom": 0, "magnetic_order": "none"}, "notes_on_the_results": {"notes": ["VASP then ran HSE06 on three of the defect's structures and on the perfect cell, with the atoms held. Those are the states that were stable in r²SCAN or might become so, and the hybrid hasn't tested any other charge. The valence-band top is the perfect cell's highest level, moved by r²SCAN's step from its k-point to the true top, and the gap of 1.8 eV is HSE06's by our DFT code.", "As the Fermi level rises through the gap, the defect's charge goes from +1 to −1. (+1/−1) lies 1.69 eV above the valence-band top and 0.16 eV below the conduction-band bottom. It takes more than one electron at once, but there the charge 0 lies 0.02 eV higher by a hydrogen-like estimate, so near that a negative U isn't shown.", "Counting from the valence-band top, the study from r²SCAN's energies, in the same gap, has (+1/−1) at 1.68 eV.", "At a charge of +1, it has 4 O at 2.29 to 2.70 Å, where Ag had 3 O at 2.12 to 2.58 Å, and lies 0.9 Å off the site, and one Ag atom has moved 0.9 Å away from the defect's site. At a charge of −1, it has 4 O at 2.37 to 2.49 Å, where Ag had 3 O at 2.12 to 2.58 Å, and lies 0.3 Å off the site, and one O atom has moved 1.6 Å towards the defect's site.", "At a charge of −1 the extra electrons spread widely from each of the search's usual starting structures that settled in PBEsol, whose conduction band lies too low. So four distorted starting structures were relaxed again at a k-point where that band lies 0.46 eV higher. The lowest structure that kept those electrons localised was relaxed in r²SCAN at the usual k-point, and kept them there too."]}, "run_times": {"this_property": ["Our DFT code, r²SCAN single point (18 atoms, 45 k-points): 9 s on 4 vCPUs (AMD EPYC).", "Our DFT code, HSE06 single point with band energies (18 atoms, 54 k-points, bands at 2 k-points): 82 s on 16 vCPUs (AMD EPYC).", "Our DFT code, r²SCAN single point with band energies (18 atoms, 64 k-points, bands at 4 k-points): 10 s on 4 vCPUs (AMD EPYC).", "Our DFT code, r²SCAN DFPT Γ-point phonons, permittivity and Born charges with their ground state (18 atoms, 90 k-points, further k-points of its own for the field's response): 4.6 min on 4 vCPUs (Intel Xeon 6975P-C).", "pydefect, finite-size charge corrections, 14 runs: 2 to 3 s each on 4 vCPUs (AMD EPYC), summing to 29 s.", "Its runs, timed or not, include those on the perfect crystal, and the semilocal search for the defect's structures."]}}